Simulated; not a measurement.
{"formula": "La4Bi2S9", "space_group": "Pnma", "property": "doping limits", "method": {"name": "r²SCAN+rVV10 supercells of the charged native defects, at one k-point, corrected for their size, and set against HSE06's band edges", "program": "VASP 6.6.1, with our DFT code for the band edges and the permittivity, and pydefect 0.10.1 for the correction", "known_error": "Where two crystals' limits differed by 0.75 eV or more, the one with the lower value had reached the higher measured carrier density in 26 of 26 p-type pairs, mostly against three oxides, and 36 of 47 n-type ones, and in wide gaps the limits can be too hopeful by 0.7 eV or more."}, "notes": ["A limit is the Fermi level at which the first of these native defects costs nothing, and says nothing of whether a dopant dissolves or is shallow."], "caution": "Some of these results are doubtful; see the notes after them.", "values": {"host_band_gap_eV": 1.71, "p_type_limit_above_valence_band_eV": 0.22, "n_type_limit_below_conduction_band_eV": -0.05, "growth_for_these_limits": "the best for each doping"}, "structure": {"cell": {"a": 28.467, "b": 4.025, "c": 12.907}, "sites": [["La", "4c", 0.0509, 0.25, 0.2444], ["La", "4c", 0.1866, 0.25, 0.1124], ["La", "4c", 0.3075, 0.25, 0.9319], ["La", "4c", 0.3206, 0.25, 0.2674], ["Bi", "4c", 0.0606, 0.25, 0.5742], ["Bi", "4c", 0.4344, 0.25, 0.4445], ["S", "4c", 0.1341, 0.25, 0.9013], ["S", "4c", 0.1453, 0.25, 0.322], ["S", "4c", 0.1574, 0.25, 0.598], ["S", "4c", 0.2558, 0.25, 0.7358], ["S", "4c", 0.2687, 0.25, 0.469], ["S", "4c", 0.3881, 0.25, 0.6286], ["S", "4c", 0.4396, 0.25, 0.2115], ["S", "4c", 0.4602, 0.25, 0.9049], ["S", "4c", 0.4987, 0.25, 0.6119]], "relaxed_in": "r²SCAN+rVV10", "starting_structure": "a calculated one from the Materials Project"}, "ground_state": {"method": "r²SCAN+rVV10", "program": "our DFT code", "energy_above_hull_meV_per_atom": 13, "magnetic_order": "none"}, "notes_on_the_results": {"notes": ["The limits are from vacancies of La, Bi and S; interstitial La, Bi and S; the antisites S on La, S on Bi, La on S, Bi on La and Bi on S. Of the sites of La and S, only three each were calculated. Net charges are in brackets, with any spin. With its electrons paired, each is taken at its usual charges, or, if it has none, at growing charges of both signs, up to one that is too great for it, and beyond 4 only as far as its ions' full charges lead. Unpaired electrons are tried where one of those states has a level for them. A listed state needn't be the defect's stable one anywhere in the gap, and at a high charge may include carriers that the host traps beside it. The supercell has 180 atoms, and its images lie 12.1 Å apart. There, at one mean-value k-point, away from Γ, VASP relaxed 109 defect structures with PBEsol, and then, with r²SCAN+rVV10, each defect's best at each charge that it held. A relaxation stops, often at its first step in the second functional, once it is predicted to gain under 4 meV more in the first or 8 meV in the second, and that gain is counted. One that runs out of steps may have up to 50 meV left. The size correction (after Kumagai and Oba) uses a static permittivity of 23 to 30 by axis.", "Aligned by the mean electrostatic potential, HSE06's valence-band top lies 0.32 eV below r²SCAN+rVV10's, and its conduction-band bottom 0.12 eV above r²SCAN+rVV10's, whose gap is 1.27 eV with the supercell's settings. These values leave out spin–orbit coupling, which narrows the ground state's gap by 0.03 eV. The chemical potentials are bounded by the crystal's competing phases, calculated in our DFT code with r²SCAN+rVV10 at 0 K. Any lower form of its own formula is ignored. These energies put the crystal 13 meV per atom above its competing phases of other formulas, which is within the functional's error, so it is taken as level with them, which narrows the chemical potentials' range or fixes them.", "p-type limit: 0.22 eV, counted from the valence-band top into the gap. With the Fermi level there, the S vacancy (2+) costs nothing. By HSE06's edges that is too near the edge to tell whether p-type doping is hindered. This is with chemical potentials, counted from the elements at 0 K, of −5.72 eV for La, −0.56 eV for Bi and −0.41 eV for S, in equilibrium with solid La₂S₃ from the Materials Project, solid LaBiS₃ (structure by analogy) and solid LaS₂ from the Materials Project.", "In that growth, with the Fermi level at the valence-band top, the formation energies, in the order in which the donors would pin it, are −0.44 eV for the S vacancy (2+), 0.30 eV for interstitial Bi (3+), 1.11 eV for La on S (5+), 0.69 eV for interstitial La (3+), 1.69 eV for La on S (4+, spin 1/2), 1.40 eV for interstitial Bi (2+, spin 1/2), 2.46 eV for La on S (3+), 1.71 eV for S on Bi (+), 3.63 eV for La on S (2+, spin 1/2), 2.03 eV for S on La (+) and 4.23 eV for La on S (+). For a lower form of La on S (+) there is only a rough estimate from PBEsol, by which it would pin the Fermi level later. Around the S vacancy (2+), its 3 nearest Bi (at first 2.83 to 2.86 Å away) move about 0.2 Å outwards, its 2 nearest La (at first 2.99 Å away) move about 0.1 Å outwards, and its nearest S (at first 3.16 Å away) moves about 0.45 Å inwards.", "n-type limit: −0.05 eV, counted from the conduction-band bottom into the gap, and so inside the band. Only with the Fermi level there would the La vacancy (3−) and the Bi vacancy (3−) cost nothing. By HSE06's edges that is too near the edge to tell whether n-type doping is hindered. This is with chemical potentials, counted from the elements at 0 K, of −5.16 eV for La, 0.00 eV for Bi and −0.79 eV for S, in equilibrium with elemental Bi, solid La₂S₃ from the Materials Project and solid LaBiS₃ (structure by analogy). The limit depends on how stable solid LaBiS₃ really is, for which only a predicted structure was used.", "In that growth, with the Fermi level at the conduction-band bottom, the formation energies, in the order in which the acceptors would pin it, are 0.14 eV for the La vacancy (3−), 0.15 eV for the Bi vacancy (3−), 1.43 eV for S on La (3−), 1.09 eV for the Bi vacancy (2−, spin 1/2), 1.30 eV for the La vacancy (2−, spin 1/2), 1.84 eV for interstitial S (2−), 2.43 eV for S on La (2−, spin 1/2), 1.46 eV for Bi on S (−), 2.40 eV for interstitial S (−, spin 1/2), 2.64 eV for S on La (−) and 5.10 eV for La on S (−). For a lower form of La on S (−) there is only a rough estimate from PBEsol, by which it would pin the Fermi level later. Around the La vacancy (3−), its 8 nearest S (at first 2.95 to 3.46 Å away) move about 0.15 Å outwards.", "Interstitial Bi (5+), interstitial Bi (4+), S on La (3+), S on La (2+), Bi on La (2+) and Bi on La (+) are left out, since each doesn't hold that charge here, and takes electrons from the valence band or from distant atoms. The S vacancy (2−), the S vacancy (−), S on La (5−), S on La (4−), La on S (3−) and La on S (2−) are left out, since each doesn't hold that charge here, and gives electrons to the conduction band or to distant atoms. Whether a defect holds a charge was tested only in PBEsol or r²SCAN, so a state that is left out might be held with the Fermi level between r²SCAN's band edge and HSE06's. Both limits lie beyond r²SCAN's own band edges, so such a state could pin the Fermi level sooner.", "The remaining notes are on the crystal's structure and ground state.", "Spin–orbit coupling narrows the gap in r²SCAN+rVV10 little, if at all. In our tests on such compounds of Pb, Bi or Po, that gap was typically 20 to 30% narrower than HSE06's, which may itself be too wide."]}, "run_times": {"this_property": ["Our DFT code, r²SCAN single point, 2 runs (60 atoms): 23 s (10 k-points) and 47 s (28 k-points) on 16 vCPUs (AMD EPYC).", "Our DFT code, r²SCAN single point with band energies, 2 runs (60 atoms, 10 k-points): 35 s (bands at 9 k-points) and 99 s (bands at 40 k-points) on 16 vCPUs (AMD EPYC).", "Our DFT code, HSE06 single point (60 atoms, 6 k-points): 12 min on 32 vCPUs (AMD EPYC).", "Our DFT code, r²SCAN single point with band energies (60 atoms, 21 k-points, bands at 4 k-points): 21 s on 16 vCPUs (AMD EPYC).", "Our DFT code, r²SCAN DFPT Γ-point phonons, permittivity and Born charges with their ground state (60 atoms, 16 k-points, further k-points of its own for the field's response): 15 min on 16 vCPUs (AMD EPYC).", "pydefect, finite-size charge corrections, 132 runs: 2 to 6 s each on 4 vCPUs, summing to 7.0 min.", "Its runs, timed or not, include those on the perfect crystal, and any on an element, but not those behind its hull of competing phases."]}}